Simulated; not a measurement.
{"formula": "CsInO", "space_group": "Cmce", "property": "relaxed structure and formation energy", "method": {"name": "r²SCAN+rVV10", "program": "dft"}, "notes": ["A learned potential took the relaxation's first steps, and DFT finished it. No distortion of lower symmetry was looked for, except any that an order of spins or orbitals brings, so the crystal may be unstable against one.", "The hull is built from a list of measured and predicted phases of these elements, in the same method. Most of those were relaxed by a learned potential and then loosely by DFT, which in a few left the potential's cell as it was.", "The formation energy is relative to bcc Cs, fcc In and O₂ molecules."], "caution": "Some of these results are doubtful; see the notes after them.", "values": {"formation_energy_eV_per_atom": -1.312, "energy_above_hull_meV_per_atom": 0, "cohesive_energy_eV_per_atom": 3.4, "band_gap_eV": 0.0, "states_at_fermi_level_per_eV_per_atom": 0.019, "unenhanced_sommerfeld_coefficient_mJ_per_K2_per_mol_of_atoms": 0.05, "density_g_per_cm3": 5.57, "volume_Å3_per_atom": 26.23, "magnetic_order": "none", "dimensions_of_bonding": 3, "is_polar": false, "nearest_neighbours_Å": {"In–O": 2.13, "Cs–O": 2.99}, "neighbours": {"Cs": "4 O (2 at 2.99, 1 at 3.06 and 1 at 3.21 Å) [CsO₄, with angles of 88, 105, 133 and 141°]", "In": "2 O at 2.13 and 2.16 Å (86° apart) and 3 In (2 at 3.11 and 1 at 3.13 Å)", "O": "2 In at 2.13 and 2.16 Å (94° apart) and 4 Cs (2 at 2.99, 1 at 3.06 and 1 at 3.21 Å)"}, "shortest_distances_of_other_pairs_Å": {"Cs–In": 3.55, "Cs–Cs": 3.75}, "lowest_mixture_of_other_formulas": [{"formula": "Cs3InO3", "space_group": "P2_1/c", "share_of_atoms": 0.583, "formation_energy_eV_per_atom": -1.598, "structure_is_from": "the Materials Project"}, {"formula": "CsIn3", "space_group": "I-4m2", "share_of_atoms": 0.267, "formation_energy_eV_per_atom": -0.278, "structure_is_from": "the Materials Project"}, {"formula": "CsIn3O5", "space_group": "Pnma", "share_of_atoms": 0.15, "formation_energy_eV_per_atom": -1.862, "structure_is_from": "the Materials Project"}], "energy_above_that_mixture_meV_per_atom": -27}, "structure": {"cell": {"a": 5.629, "b": 13.262, "c": 8.433}, "sites": [["Cs", "8f", 0, 0.1764, 0.0911], ["In", "8f", 0, 0.0448, 0.6714], ["O", "8f", 0, 0.1029, 0.4354]], "relaxed_in": "r²SCAN+rVV10", "before_relaxation": {"source": "a calculated one from the Open Quantum Materials Database", "space_group": "Cmce", "cell": {"a": 5.76, "b": 13.397, "c": 8.577}, "sites": [["Cs", "8f", 0, 0.1729, 0.0879], ["In", "8f", 0, 0.0459, 0.6699], ["O", "8f", 0, 0.1034, 0.4341]]}}, "notes_on_the_results": {"notes": ["The states at the Fermi level are averaged over about 0.1 eV. The mesh of k-points doesn't resolve so few, so they and the Sommerfeld coefficient are only rough.", "Learned potentials relaxed some other structures of this formula and put them higher, and DFT didn't calculate them, so one may still be lower. The nearest is in space group C2/m, and is estimated to lie about 25 meV per atom higher.", "The relaxed crystal is itself among the listed phases, one from OQMD.", "No moments survive from a start with parallel spins.", "It has no gap, as the valence and conduction bands overlap, by at least 0.12 eV.", "Its bands, in r²SCAN+rVV10, touch or overlap only slightly, and that functional can close a real gap."], "on_the_method": {"known_error": "On compounds with a large volume per atom in our tests, it missed measured formation enthalpies by 0.06 eV per atom and volumes by 1.7% on average. Its competing phases and elements may have used any of our builds. Put on one zero, their energies agreed within 0.13 meV per atom in nine of ten, but about one magnetic run in fifty ended in another state."}}, "run_times": {"relaxation_and_ground_state": ["The learned potential PET-MAD, first guess at the structure, which DFT may not use (12 atoms): 12 s on 4 vCPUs (AMD EPYC).", "r²SCAN+rVV10 single point, 2 runs (12 atoms): 15 s (120 k-points, light settings) and 29 s (45 k-points, spin-polarised) on 4 vCPUs (Intel Xeon).", "r²SCAN+rVV10 single point, 2 runs (12 atoms): 6 s (300 k-points) and 7 s (120 k-points, spin-polarised, light settings) on 16 vCPUs.", "r²SCAN+rVV10 relaxation (12 atoms, 120 k-points, 6 steps): 12 s on 16 vCPUs (Intel Xeon).", "r²SCAN+rVV10 single point with band energies, 4 runs (12 atoms, 160 k-points): from 11 s (bands at 30 k-points) to 41 s (bands at 447 k-points) on 16 vCPUs (Intel Xeon), summing to 87 s.", "Together these used 34 vCPU-minutes."]}}